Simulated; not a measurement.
{"title": "an adsorbed Pd atom taking Cl from the terrace, and leaving as PdCl, on Pd(111) with 1 Cl on the cell's terrace", "sort": "a metal adatom's uptake of a ligand, and its desorption", "process": "chemical etching, by neutral molecules or atoms in a vacuum, with no ions, light or solvent", "equation": "*Pd + *Cl → PdCl(g)", "notation": "A star marks an atom or group that is bound to the metal, and (g) one molecule in the gas. The adatom is written with every ligand that touches it, whether or not that also touches the terrace.", "surface": "Pd(111), with one Pd adatom as *Pd, and 1 further Cl on the terrace in each cell (1.0 per nm²). A learned potential relaxed 204 arrangements, and DFT 3 of the lowest that have just those ligands on the adatom, a further Cl near it and a whole terrace. The lowest that kept those ligands and the terrace in DFT began the search for paths. But the energies count from a form that r²SCAN+rVV10 puts about 0.06 eV lower. It came from a later check, which compared the minima that DFT had already met with any new ones that a learned potential proposed and DFT relaxed, with the further Cl at any distance. Another may be lower still.", "series": [{"series": "A metal's adatom takes a ligand from the terrace and desorbs (the element that it takes: Cl; the atoms of that element that it already has: 0; its other ligands, which are O atoms: 0; the atoms of that element on the cell's terrace: 1)", "what_changes": "the metal and its face", "here": "Pd on Pd(111)"}, {"series": "A metal's adatom takes a ligand from the terrace and desorbs (the metal and its face: Pd on Pd(111); the atoms of that element that it already has: 0; its other ligands, which are O atoms: 0; the atoms of that element on the cell's terrace: 1)", "what_changes": "the element that it takes", "here": "Cl"}, {"series": "A metal's adatom takes a ligand from the terrace and desorbs (the metal and its face: Pd on Pd(111); the element that it takes: Cl; its other ligands, which are O atoms: 0; the atoms of that element on the cell's terrace: 1)", "what_changes": "the atoms of that element that it already has", "here": 0}], "method": {"slab": "The slab was cut from the bulk crystal, with 4 atomic layers. The lowest 2 are held at the bulk's places. For this record DFT relaxed all but the 32 held atoms of the slab's 66 (Pd₆₅Cl), in a periodic cell of 11.00 by 11.00 Å at 120° (1.05 nm²) that is 22.5 Å high.", "dft": "Plane-wave PAW DFT, with a cutoff of 510 eV (around which the plane waves fade out), a 3×3 mesh of k-points shifted from Γ by 0.5 and 0.5 of a step, Gaussian smearing of 0.2 eV and a dipole correction. Each gas is one molecule in a box, at the same cutoff. Structures were converged on r²SCAN+rVV10's own forces, to 0.03 eV/Å unless a doubt says otherwise, by our optimiser, in which a learned potential only chooses the next point. Each energy is then a single point with a search for lower electronic states, magnetic ones included. That search keeps the metal's magnetic order.", "search": "Paths were searched with the potential PET-MAD (PET-MAD-S 1.6, learned from r²SCAN without spin), with D3(BJ) added. From 2 choices of reacting atoms it relaxed 95 poses with the bonds half made, tried to climb from 2 of them to saddles, and drove the bonds from 10 other starts, and found 11 paths, repeats included. The choices were of these sorts: with Cl pulled along the terrace; with Cl pulled off the terrace. 3 of the lowest paths were then tried in DFT. The record gives the lowest, preferring those without side reactions. Each saddle has a negative curvature in DFT, and was followed down on both sides. A lower path, or another reaction altogether, may exist. Beside those counts, a second search from 22 new starts, with another learned potential, offered DFT one further path. The path leaves out a move of over 1 Å on the terrace. So a learned potential tried 94 hops, turns and uptakes, in search of a whole route, with any minima that the terrace's symmetry or an exchange of like atoms relates taken as one. DFT sized 1 route, by a few steps of relaxation at new minima, and across the proposed modes of new saddles.", "zero_point_terms": "They are harmonic, from the vibrations of 8 atoms at and around the reacting bonds, with all the others held.", "warnings": "The optimiser's points go through the program's interface for dynamics, which can warn of a trajectory's energy whenever the search jumps to an unrelated structure. A real change of electronic state at a given structure shows against its single point, and is then listed as a doubt."}, "known_errors": ["This sort of step hasn't been checked against measurements. In a related check of 14 measured bonds of H, O, Cl and I atoms to metals, r²SCAN+rVV10 overbound by a mean 12% (28% in the four with a halogen), where RPBE erred by 5%.", "In 25 such steps whose site and path were searched again, from other seeds and harder, the barrier moved by a mean 0.09 eV (16%). It fell by 0.1 to 0.2 eV in four, and rose by 0.1 to 0.5 eV in six. ", "Energies are electronic ones, extrapolated to no smearing, with no zero-point, thermal or entropy terms and no spin–orbit coupling. They hold for this slab and coverage, and the slab's size wasn't varied for this case.", "The adatom stands for one that a step edge, an ion or earlier etching has supplied, and the cost of making it isn't included. Real metals often etch through a thicker reacted layer, or as dimers and trimers, which weren't calculated."], "doubts": ["The leaving molecule has an open shell, for which semilocal DFT without spin–orbit coupling is less sure. That bears only on the energies to the gas.", "Some of these results are doubtful; see the notes after them."], "reacting_bonds": {"mechanism_searched": "The adatom binds one more Cl, which may also stay bound to the terrace. The path ends at the adsorbed PdCl, if that has a minimum, and the desorption is then given only as an energy.", "bonds_to_form": ["Pd65–Cl66"], "bonds_free_to_break_or_stay": ["Pd55–Cl66", "Pd50–Cl66"]}, "outcome": "One saddle was found on the path. The step's largest rise is from the surface before the step to the products apart. The barrier's saddle is that of the approach across the terrace, with the new bond's atoms still 3.3 Å apart. The barrier counts from before a move of 1.5 Å to the path's start, whose own saddle wasn't located. At the path's end the new ligand is on 3 terrace atoms.", "values": [{"quantity": "barrier", "definition": "The energy of the saddle less that of the surface before the step. The path itself starts 0.06 eV above the latter, and no saddle between those two was converged.", "eV": {"r²SCAN+rVV10": 0.18, "rev-vdW-DF2": 0.15, "RPBE": 0.16}, "agreement": "The slab's 2 methods with dispersion span 0.03 eV, or 17% of r²SCAN+rVV10's value.", "zero_point_term_to_add_eV": {"r²SCAN+rVV10": -0.01}}, {"quantity": "reverse barrier", "definition": "The energy of the saddle less that of the path's end.", "eV": {"r²SCAN+rVV10": 0.08, "rev-vdW-DF2": 0.06, "RPBE": 0.06}, "agreement": "The slab's 2 methods with dispersion span 0.02 eV.", "zero_point_term_to_add_eV": {"r²SCAN+rVV10": 0.01}}, {"quantity": "largest rise", "definition": "Each method's own largest rise from one state to a later one, between the reactants and the products, among the states that it calculated. In r²SCAN+rVV10 it's from the surface before the step to the products apart.", "eV": {"r²SCAN+rVV10": 3.45, "rev-vdW-DF2": 3.14, "RPBE": 1.91}, "agreement": "The slab's 2 methods with dispersion span 0.31 eV, or 9% of r²SCAN+rVV10's value.", "zero_point_term_to_add_eV": {"r²SCAN+rVV10": -0.03}}, {"quantity": "reaction energy", "definition": "The energy of the products apart less that of the surface before the step. It's negative where the step releases energy. The surface after was relaxed from this path's end, and may not be in its lowest form.", "eV": {"r²SCAN+rVV10": 3.45, "rev-vdW-DF2": 3.14, "RPBE": 1.91}, "agreement": "The slab's 2 methods with dispersion agree on the sign, and span 0.31 eV, or 9% of r²SCAN+rVV10's value. RPBE, without dispersion, has the same sign as r²SCAN+rVV10.", "zero_point_term_to_add_eV": {"r²SCAN+rVV10": -0.03}}, {"quantity": "reaction energy before anything leaves", "definition": "The energy of the path's end less that of the surface before the step. The path's end may not be the adsorbed product's lowest form.", "eV": {"r²SCAN+rVV10": 0.11, "rev-vdW-DF2": 0.09, "RPBE": 0.1}, "zero_point_term_to_add_eV": {"r²SCAN+rVV10": -0.01}}, {"quantity": "desorption energy of what leaves", "definition": "The energy of the products apart less that of the path's end. It includes the surface's relaxation afterwards, and no barrier to it was searched for. The path's end may not be the adsorbed product's lowest form.", "eV": {"r²SCAN+rVV10": 3.34, "rev-vdW-DF2": 3.05, "RPBE": 1.81}, "agreement": "The slab's 2 methods with dispersion agree on the sign, and span 0.29 eV, or 9% of r²SCAN+rVV10's value. RPBE, without dispersion, has the same sign as r²SCAN+rVV10.", "zero_point_term_to_add_eV": {"r²SCAN+rVV10": -0.02}}, {"quantity": "reaction energy to the lowest adsorbed product found", "definition": "The energy of the lowest adsorbed product of a separate search, to which no path was calculated, less that of the surface before the step. In it the adatom is on 3 terrace atoms, and has Cl at 2.36 Å (on 1 terrace atom).", "eV": {"r²SCAN+rVV10": 0.02, "rev-vdW-DF2": -0.05, "RPBE": -0.14}, "agreement": "The slab's 2 methods with dispersion lie on both sides of zero, and span 0.07 eV."}, {"quantity": "desorption energy from the lowest adsorbed product found", "definition": "The energy of the products apart less that of this adsorbed product. No barrier to it was searched for.", "eV": {"r²SCAN+rVV10": 3.43, "rev-vdW-DF2": 3.19, "RPBE": 2.05}, "agreement": "The slab's 2 methods with dispersion agree on the sign, and span 0.24 eV, or 7% of r²SCAN+rVV10's value. RPBE, without dispersion, has the same sign as r²SCAN+rVV10."}], "rate_constants": {"about": "log₁₀ of rates in s⁻¹ over one saddle at one site, by harmonic transition-state theory. Each takes its method's energies, and r²SCAN+rVV10's quantum vibrations of the atoms that the zero-point terms cover, with those under 50 cm⁻¹ raised to that. The spread is that of the methods with dispersion. It isn't the whole error, since tunnelling, other paths, anharmonic motion and the other atoms' entropy are left out. None is given where a barrier is too low for the theory, or from a molecule that the method binds by under 3kT. They haven't been checked against measurements, and aren't rates of growth or etching.", "tables": [{"of": "From the surface before the step over the saddle. The products lie above this saddle, so the whole step can be far slower.", "rates": [{"celsius": 25, "log10_per_second": {"r²SCAN+rVV10": 9.4, "rev-vdW-DF2": 10.0, "RPBE": 9.7}, "spread_in_decades": 0.6}, {"celsius": 250, "log10_per_second": {"r²SCAN+rVV10": 10.7, "rev-vdW-DF2": 11.1, "RPBE": 10.9}, "spread_in_decades": 0.4}, {"celsius": 600, "log10_per_second": {"r²SCAN+rVV10": 11.4, "rev-vdW-DF2": 11.6, "RPBE": 11.5}, "spread_in_decades": 0.2}]}, {"of": "Backwards from the path's end over the saddle.", "rates": [{"celsius": 25, "log10_per_second": {"r²SCAN+rVV10": 10.5, "rev-vdW-DF2": 10.9, "RPBE": 10.8}, "spread_in_decades": 0.4}, {"celsius": 250, "log10_per_second": {"r²SCAN+rVV10": 11.1, "rev-vdW-DF2": 11.3, "RPBE": 11.2}, "spread_in_decades": 0.2}, {"celsius": 600, "log10_per_second": {"r²SCAN+rVV10": 11.4, "rev-vdW-DF2": 11.5, "RPBE": 11.5}, "spread_in_decades": 0.1}]}]}, "notes": ["In rev-vdW-DF2 the atoms' moments differ much from r²SCAN+rVV10's in the surface before the step, the saddle, the path's end and the surface after the step.", "In RPBE the atoms' moments differ much from r²SCAN+rVV10's in the surface before the step, the saddle, the path's end and the surface after the step."], "states": {"about": "All of these are r²SCAN+rVV10's, unless a key names another method. An atom's number is its place in the cell, and a bonded neighbour is any atom within about 1.3 times the sum of the covalent radii, which at a saddle can be a mere contact. Energies count from the surface before the step, with any arriving gas far away. An imaginary wavenumber is from DFT's curvature along a direction that the optimiser's model gave, so its size is a lower limit. Atoms' moments are Hirshfeld's. Where a molecule has no bound empty level, its LUMO is a state of its box. A d band's centre is taken from 10 eV below the Fermi level to 5 eV above. The dipole is the whole cell's, and is positive where its positive end is on top.", "in_order": [{"state": "the surface before the step", "is": "a minimum", "energy_eV": 0.0, "lengths_Å": {"Pd65–Cl66": 5.5, "Pd55–Cl66": 2.45, "Pd50–Cl66": 2.45}, "bonded_neighbours_Å": {"Pd50": "Cl66 2.45, 9 Pd at 2.69 to 2.87", "Pd55": "Cl66 2.45, 9 Pd at 2.70 to 2.87", "Pd65": "Pd53 2.57, Pd52 2.57, Pd49 2.57", "Cl66": "Pd50 2.45, Pd55 2.45, Pd51 2.45"}, "bader_charges_e": {"Pd50": 0.09, "Pd55": 0.09, "Pd65": 0.06, "Cl66": -0.42}, "moments_muB": {"cell": 25.52, "Pd50": 0.33, "Pd55": 0.32, "Pd65": 0.42, "Cl66": 0.09}, "work_function_eV": 5.0, "d_band_centres_from_the_fermi_level_eV": {"Pd50": -2.16, "Pd55": -2.14, "Pd65": -1.52}, "cell's_moment_by_method_muB": {"r²SCAN+rVV10": 25.5, "rev-vdW-DF2": 0.0, "RPBE": 0.0}, "dipole_e_Å": 0.15}, {"state": "the path's start", "is": "a minimum", "energy_eV": 0.06, "lengths_Å": {"Pd65–Cl66": 4.24, "Pd55–Cl66": 2.46, "Pd50–Cl66": 2.45}, "other_bonds_since_the_reactants": "Pd56–Pd65 formed, and Pd49–Pd65 parted"}, {"state": "the saddle", "is": "a saddle", "energy_eV": 0.18, "lengths_Å": {"Pd65–Cl66": 3.34, "Pd55–Cl66": 2.47, "Pd50–Cl66": 2.47}, "angles_deg": {"Pd55–Cl66–Pd65": 88, "Pd50–Cl66–Pd65": 129}, "imaginary_wavenumber_per_cm": 37, "bonded_neighbours_Å": {"Pd50": "Cl66 2.47, 9 Pd at 2.71 to 2.90", "Pd55": "Cl66 2.47, 9 Pd at 2.70 to 2.89", "Pd65": "Pd56 2.52, Pd52 2.53, Pd51 2.88", "Cl66": "Pd51 2.45, Pd55 2.47, Pd50 2.47"}, "bader_charges_e": {"Pd50": 0.08, "Pd55": 0.09, "Pd65": 0.09, "Cl66": -0.43}, "moments_muB": {"cell": 25.37, "Pd50": 0.31, "Pd55": 0.32, "Pd65": 0.38, "Cl66": 0.08}, "work_function_eV": 5.02, "dipole_e_Å": 0.14, "other_bonds_since_the_reactants": "Pd51–Pd65 and Pd56–Pd65 formed, and Pd49–Pd65 parted"}, {"state": "the path's end", "is": "a minimum", "energy_eV": 0.11, "lengths_Å": {"Pd65–Cl66": 2.48, "Pd55–Cl66": 2.49, "Pd50–Cl66": 2.75}, "bonded_neighbours_Å": {"Pd50": "9 Pd at 2.72 to 2.83, Cl66 2.75", "Pd55": "Cl66 2.49, 9 Pd at 2.72 to 2.85", "Pd65": "Cl66 2.48, Pd56 2.57, Pd51 2.63, Pd52 2.64", "Cl66": "Pd65 2.48, Pd55 2.49, Pd51 2.58, Pd50 2.75"}, "bader_charges_e": {"Pd50": 0.04, "Pd55": 0.08, "Pd65": 0.17, "Cl66": -0.44}, "moments_muB": {"cell": 25.65, "Pd50": 0.33, "Pd55": 0.33, "Pd65": 0.37, "Cl66": 0.08}, "work_function_eV": 5.08, "dipole_e_Å": 0.11, "other_bonds_since_the_reactants": "Pd51–Pd65 and Pd56–Pd65 formed, and Pd49–Pd65 and Pd53–Pd65 parted"}, {"state": "the surface after the step", "is": "a minimum", "bonded_neighbours_Å": {"Pd50": "9 Pd at 2.75 to 2.76", "Pd55": "9 Pd at 2.75 to 2.76"}, "bader_charges_e": {"Pd50": -0.04, "Pd55": -0.04}, "moments_muB": {"cell": 25.02, "Pd50": 0.33, "Pd55": 0.33}, "work_function_eV": 5.27, "cell's_moment_by_method_muB": {"r²SCAN+rVV10": 25.0, "rev-vdW-DF2": 0.0, "RPBE": 0.0}, "dipole_e_Å": 0.0}, {"state": "the leaving gas", "is": "a molecule of PdCl", "lengths_Å": {"Pd65–Cl66": 2.22}, "bonded_neighbours_Å": {"Pd65": "Cl66 2.22", "Cl66": "Pd65 2.22"}, "bader_charges_e": {"Pd65": 0.49, "Cl66": -0.49}, "moments_muB": {"molecule": 1.0, "Pd65": 0.85, "Cl66": 0.15}, "homo_lumo_gap_eV": {"r²SCAN+rVV10": 1.0}}]}, "structures": {"about": "Positions in Å of the reacting groups and the atoms that hold them, with the vacuum along +z. The minima and saddles are r²SCAN+rVV10's. The slab is periodic in its plane, so two bonded atoms may be printed a cell apart.", "the path's start": "Pd50 4.13 -0.87 12.75; Pd51 2.69 1.62 12.76; Pd52 1.33 3.96 12.72; Pd53 2.76 6.40 12.72; Pd55 5.57 1.61 12.76; Pd56 4.16 3.98 12.71; Pd65 2.72 4.77 14.71; Cl66 4.13 0.77 14.56", "the saddle": "Pd50 4.13 -0.86 12.76; Pd51 2.69 1.65 12.81; Pd52 1.26 3.98 12.66; Pd53 2.75 6.27 12.82; Pd55 5.57 1.60 12.76; Pd56 4.23 3.99 12.64; Pd65 2.76 3.84 14.68; Cl66 4.13 0.80 14.60", "the path's end": "Pd50 4.14 -0.84 12.77; Pd51 2.70 1.55 12.68; Pd52 1.34 3.99 12.74; Pd53 2.76 6.34 12.76; Pd55 5.55 1.61 12.77; Pd56 4.18 4.02 12.68; Pd65 2.87 3.19 14.73; Cl66 4.15 1.07 14.75"}, "notes_on_the_results": {"doubts": ["r²SCAN+rVV10 makes this slab magnetic, which is probably an artefact of the functional, and an adsorbate that quenches its moments pays for that."]}, "run_times": ["search for an adatom's site with the learned potential PET-MAD and D3(BJ), 2 runs (66 atoms): 186 to 222 s each on 16 vCPUs (Intel Xeon).", "r²SCAN+rVV10 relaxation, with the learned potential PET-MAD choosing the steps, 9 runs (64 to 66 atoms): 644 to 1,354 s each on 16 vCPUs (AMD EPYC, AMD EPYC 9755, Intel Xeon, Intel Xeon 6975P-C).", "r²SCAN+rVV10 single point, with a search for lower electronic states, 12 runs (64 to 66 atoms): 441 to 902 s each on 16 vCPUs (AMD EPYC 9755, Intel Xeon, Intel Xeon 6975P-C).", "r²SCAN+rVV10 relaxations of a molecule in the DFT code, from several shapes and spins (2 atoms): 568 s on 8 vCPUs (Intel Xeon).", "search for the step's paths with the learned potential PET-MAD and D3(BJ) (66 atoms): 468 s on 16 vCPUs (AMD EPYC).", "starts for a second search with the learned potential PET-MAD and D3(BJ) (66 atoms): 275 s on 8 vCPUs (AMD EPYC).", "searches for saddles and their ends with a learned potential, and not DFT, 6 runs (66 atoms): 8 to 30 s each on one shared H100.", "single points on a second search's paths with the learned potential PET-MAD and D3(BJ) (66 atoms): 26 s on 4 vCPUs (Intel Xeon).", "r²SCAN+rVV10 search for saddles and their ends in the DFT code, with the learned potential PET-MAD choosing the steps (66 atoms): 3,104 s on 16 vCPUs (Intel Xeon).", "r²SCAN+rVV10 relaxation of a molecule in the DFT code, with the learned potential PET-MAD choosing the steps, 2 runs (2 atoms): 101 to 109 s each on 8 vCPUs (Intel Xeon).", "r²SCAN+rVV10 single point of a molecule in the DFT code, with a search for lower electronic states, 2 runs (2 atoms): 88 to 91 s each on 8 vCPUs (Intel Xeon).", "rev-vdW-DF2 single point of a molecule in the DFT code, with a search for lower electronic states (2 atoms): 75 s on 8 vCPUs (Intel Xeon).", "RPBE single point of a molecule in the DFT code, with a search for lower electronic states (2 atoms): 10 s on 8 vCPUs (AMD EPYC).", "rev-vdW-DF2 single point, with a search for lower electronic states, 2 runs (66 atoms): 332 to 390 s each on 16 vCPUs (AMD EPYC 9755, Intel Xeon 6975P-C).", "RPBE single point, with a search for lower electronic states, 2 runs (66 atoms): 330 to 523 s each on 16 vCPUs (AMD EPYC 9755, Intel Xeon 6975P-C).", "rev-vdW-DF2 single points on 3 structures in the DFT code, with a search for lower electronic states (66 atoms): 945 s on 16 vCPUs (Intel Xeon).", "RPBE single points on 3 structures in the DFT code, with a search for lower electronic states (66 atoms): 1,706 s on 16 vCPUs (Intel Xeon).", "r²SCAN+rVV10 force constants by finite differences in the DFT code, 4 runs (64 to 66 atoms): 1,728 to 4,608 s each on 16 vCPUs (AMD EPYC, AMD EPYC 9755, Intel Xeon).", "r²SCAN+rVV10 force constants by finite differences in the DFT code (2 atoms): 249 s on 8 vCPUs (Intel Xeon).", "relaxations with a learned potential, and not DFT (66 atoms): 1 s on one shared H100.", "r²SCAN+rVV10 rough relaxation of a proposed saddle across its mode in the DFT code, with the learned potential PET-MAD choosing the steps (66 atoms): 657 s on 16 vCPUs (AMD EPYC 9755)."]}